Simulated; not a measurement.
{"formula": "Rh3SnB", "space_group": "R-3m", "property": "Mössbauer parameters", "of": {"nucleus": "119Sn"}, "method": {"name": "r²SCAN", "program": "dft", "known_error": "In our tests its isomer shifts missed 27 measured ones by 0.12 mm/s on average, and its splittings were typically a quarter off, and too large for tin(II)."}, "notes": ["The parameters are for atoms at rest. Velocities are for the γ ray of 23.87 keV. The splitting has the sign of eQVzz, for the excited level's tabulated quadrupole moment Q of −132 mb (Stone, IAEA, INDC(NDS)-0833, 2021).", "The isomer shift is against CaSnO₃ or SnO₂, from the density at the nucleus by a straight line that is fitted to the measured shifts of 27 sites. How well it ranks similar crystals hasn't been tested.", "Spin–orbit coupling is left out, which can move the gradients at and beside Sn. In our tests it moved some heavy elements' by next to nothing, and Bi's in Bi₂Se₃ by over half."], "caution": "The crystal's structure or ground state is in some doubt; see the notes after the results.", "values": {"sites": {"Sn": {"isomer_shift_mm_per_s": 1.77, "quadrupole_splitting_mm_per_s": -0.95, "Vzz_1e21_V_per_m2": 11.5, "asymmetry": 0, "Vzz_axis": "along c"}}}, "structure": {"cell": {"a": 5.545, "c": 16.039}, "sites": [["Rh", "18h", 0.1634, 0.8366, 0.4212], ["Sn", "6c", 0, 0, 0.1075], ["B", "6c", 0, 0, 0.3304]], "relaxed_in": "r²SCAN", "starting_structure": "a calculated one from the Alexandria database"}, "ground_state": {"method": "r²SCAN", "program": "dft", "energy_above_hull_meV_per_atom": 40, "magnetic_order": "none"}, "notes_on_the_results": {"notes": ["By Löwdin's projections, Sn's valence shell holds 1.41 s and 2.47 p electrons, of which the p orbital along the axis of Vzz holds 0.74 electrons, and the two across it 0.86 each on average. These counts move charge from anions to cations, so they compare only between sites with like neighbours, and to about 0.03 electron. In our tests an imbalance of under 0.2 electron followed the gradient poorly. In a few test crystals an s electron was worth about +3.6 mm/s of shift, and a p electron −0.4.", "The remaining notes are on the crystal's structure and ground state.", "The crystal lies 40 meV per atom above another structure of this formula, one from OQMD in space group P4/mbm."]}, "run_times": {"this_property": ["r²SCAN single point with electric field gradients, 2 runs (10 atoms): 5 s (1,600 k-points) and 14 s (2,700 k-points) on 16 vCPUs.", "r²SCAN single point (10 atoms, 675 k-points): 27 s on 4 vCPUs (Intel Xeon).", "Together these used 6.9 vCPU-minutes."]}}